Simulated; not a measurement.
{"formula": "Ba2YInSe5", "space_group": "Cmc2_1", "property": "an insulator's quasiparticle gap, as photoemission measures it", "method": {"name": "G₀W₀, starting from the crystal as relaxed in r²SCAN+rVV10", "program": "dft", "settings": {"start": "PBE"}, "as_run": ["G₀W₀ from PBE, by the DFT code, on the structure that r²SCAN+rVV10 relaxed in the DFT code, with the screening's full dependence on frequency and without spin–orbit coupling or phonons."], "by_quantity": ["band gap, least direct gap: G₀W₀ from PBE"], "in_general": "One step of many-body perturbation theory corrects a starting functional's band edges for screened exchange and correlation. Excitons, phonons and spin–orbit coupling, which usually lower absorption edges, are left out. Started from r²SCAN it averaged 0.1 eV above 24 simple solids' measured gaps, and started from HSE06 0.3, scattering by 0.2. From r²SCAN, shallow filled d levels left gaps too narrow, by 1.4 eV in CuCl and 0.5 in ZnO, probably partly because our basis is incomplete. The DFT code calculates the quasiparticle levels. Our own scripts extrapolate them in plane waves and k-points, interpolate the corrections onto the crystal's denser bands, and for heavy atoms may estimate spin–orbit coupling from its effect in r²SCAN.", "caveats": ["One step of GW depends on its start. From PBE it usually leaves gaps too narrow, most with shallow filled d levels, or where it more than doubles PBE's gap."]}, "notes": ["G₀W₀ from PBE, by the DFT code, on the structure that r²SCAN+rVV10 relaxed in the DFT code, with the screening's full dependence on frequency and without spin–orbit coupling or phonons."], "structure": {"cell": {"a": 4.27, "b": 18.811, "c": 13.322}, "sites": [["Ba", "4a", 0, 0.1172, 0], ["Ba", "4a", 0, 0.1325, 0.3679], ["Y", "4a", 0, 0.2107, 0.6639], ["In", "4a", 0, 0.4482, 0.2449], ["Se", "4a", 0, 0.05, 0.6314], ["Se", "4a", 0, 0.291, 0.0238], ["Se", "4a", 0, 0.3129, 0.3127], ["Se", "4a", 0, 0.3568, 0.6813], ["Se", "4a", 0, 0.4948, 0.9163]], "relaxed_in": "r²SCAN+rVV10", "starting_structure": "a measured one from the Crystallography Open Database"}, "values": {"band_gap_by_G₀W₀_from_PBE_in_eV": 2.25, "least_direct_gap_by_G₀W₀_from_PBE_in_eV": 2.25, "excess_of_the_least_direct_gap_over_the_band_gap_by_G₀W₀_from_PBE_in_eV": 0}, "notes_on_the_results": {"notes": ["Band gap by G₀W₀: 2.25 eV, direct, at Γ.", "In PBE, G₀W₀'s two edge states lie 1.19 eV apart. With bare exact exchange in place of PBE's exchange and correlation they would lie 7.2 eV apart, so screening takes back 5.0 eV. The quasiparticles' weights Z are 0.76 at the top and 0.79 at the bottom.", "Convergence: 24 k-points, with the screening and the empty bands cut off at 100 eV, give an unconverged 2.16 eV. Extrapolating the mesh, from 10 and 24 points, changes that by +0.02 eV. Extrapolating the basis, by runs with harder PAW files and cutoffs of up to 260 eV on a coarser mesh, and by a remainder that is fitted to higher cutoffs in small cells, changes it by +0.08 eV. The numerical error is about ±0.06 eV, mostly from the basis.", "Spin–orbit coupling narrows r²SCAN's gap by 0.10 eV."], "on_the_method": {"caveats": ["The numerical error is about ±0.06 eV, mostly from the basis."], "uncertainty_of_the_calculation": {"band gap": "0.06 eV"}}}, "run_times": {"this_calculation": ["G₀W₀@PBE quasiparticle energies with their ground state, 3 runs (18 atoms): from 8.4 min (3 k-points, 1,339 bands, 100 eV screening cutoff) to 24 min (3 k-points, 1,439 bands, 105 eV screening cutoff) on 4 vCPUs (AMD EPYC), summing to 47 min.", "G₀W₀@PBE quasiparticle energies with their ground state, 2 runs (18 atoms): 12 min (3 k-points, 2,707 bands, 165 eV screening cutoff) and 16 min (10 k-points, 1,339 bands, 100 eV screening cutoff) on 16 vCPUs (AMD EPYC).", "G₀W₀@PBE quasiparticle energies with their ground state, 2 runs (18 atoms): 34 min (24 k-points, 1,339 bands, 100 eV screening cutoff) and 36 min (3 k-points, 5,225 bands, 260 eV screening cutoff) on 60 vCPUs (AMD EPYC).", "r²SCAN+rVV10 single point with band energies, 2 runs (18 atoms, 20 k-points): 17 s (bands at 5 k-points) and 22 s (bands at 3 k-points) on 4 vCPUs (AMD EPYC).", "r²SCAN single point, 2 runs (18 atoms): 20 s (20 k-points) and 53 s (80 k-points) on 4 vCPUs (AMD EPYC).", "r²SCAN single point with band energies (18 atoms, 20 k-points, bands at 48 k-points): 21 s on 16 vCPUs (AMD EPYC).", "r²SCAN single point with band energies (18 atoms, 20 k-points, bands at 4 k-points): 43 s on 4 vCPUs (AMD EPYC).", "r²SCAN+SOC single point with band energies (18 atoms, 20 k-points, with a search for the band edges over many further k-points): 62 s on 16 vCPUs (AMD EPYC).", "Together these used 81 vCPU-hours."]}}